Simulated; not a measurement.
{"formula": "Cs2S2O8", "space_group": "P2_1/c", "property": "large polarons", "method": {"name": "r²SCAN, by Fröhlich's model and Feynman's solution of it, from the band masses, the Born charges and the vibrations at Γ", "program": "dft", "known_error": "In our tests on six simple semiconductors and halides, the electrons' coupling lay within 20% of the value that follows from measurements in five (listed by Devreese, arXiv:cond-mat/0004497) and was half of it in CuCl (whose measured phonon we took from memory), and holes, edges of d or f bands and compounds of Pb, Bi or Po weren't tested."}, "notes": ["Masses are in electron masses, at the polar phonons' energy from each band edge, and α is the Fröhlich coupling. The model leaves out short-range forces, which can trap a carrier whatever its α.", "Here k is in the reciprocal vectors of the cell that is given.", "The remaining notes are on the crystal's structure and ground state.", "The gap in r²SCAN is typically 20 to 30% too narrow, by our tests."], "caution": "The crystal's structure or ground state is in some doubt; see the notes after the results.", "structure": {"cell": {"a": 6.466, "b": 8.428, "c": 9.923, "beta": 125.42}, "sites": [["Cs", "4e", 0.0871, 0.1232, 0.354], ["S", "4e", 0.4256, 0.6353, 0.6343], ["O", "4e", 0.2536, 0.5766, 0.6707], ["O", "4e", 0.3097, 0.1448, 0.7264], ["O", "4e", 0.3374, 0.7286, 0.025], ["O", "4e", 0.4117, 0.0184, 0.0231]], "relaxed_in": "r²SCAN", "starting_structure": "a calculated one from the Materials Project"}, "values": {"electron_frohlich_coupling": null, "electron_polaron_binding_meV": null, "electron_polaron_mass_m_e": null, "hole_frohlich_coupling": 35.2, "hole_polaron_binding_meV": null, "hole_polaron_mass_m_e": null, "mean_longitudinal_polar_phonon_meV": 23}, "ground_state": {"method": "r²SCAN", "program": "dft", "energy_above_hull_meV_per_atom": 66, "magnetic_order": "none"}, "notes_on_the_results": {"notes": ["ε∞ is 2.34 and ε₀ is 5.45, and 1/ε∞ − 1/ε₀, as a mean over directions, is 0.244. The longitudinal polar modes that screen most lie between 9 and 131 meV. One mean stands for them only roughly.", "Electrons, at the zone-boundary point k = (0.5, 0, 0): by our interpolation, one of their bands is flat, or curves the other way, in some direction, so no mass is given, and the model isn't applied.", "Holes, at Γ: the conductivity mass is 28, and α uses ⟨√m⟩² = 29. Summed over the polar modes, α is 35.22, and with a mean phonon of 23 meV the length √(ħ/2mω) is 2.4 Å. The polaron is bound by 3130 meV, and its mass is 1300000. With the band's anisotropy, the coupling adds to the polaron's mass, to first order, as α = 46.05 would in a round band. By direction and band, the masses run from about 8.1 to 110 or more, so one mass stands for them only roughly. The polaron's binding and mass count as no value, since so strongly coupled a carrier may well trap itself and hop, which a large polaron's model doesn't describe. Many carriers would lie further from the edge than the band was followed, so the conductivity mass and the polaron's mass are rough.", "Each band within 0.12 eV of an edge is calculated out to 0.4 Å⁻¹ from it, and interpolated smoothly between the calculated directions. The conductivity mass is from the carriers' mean squared speed in those bands, by Boltzmann's weights. Their kT is set to two fifths of the phonons' energy, so that a parabolic band's current would be carried at that energy.", "For the coupling and the range of masses, a band is taken as a parabola in each direction, which understates α and the polaron's mass where it flattens further out. Where it doesn't reach the phonons' energy, the parabola is fitted where it comes nearest to that, and is rough. In the coupling, a split-off band counts by its Boltzmann factor at 300 K, or is left out if it's over 0.04 eV away and flat in some direction. A polaron's mass is the conductivity mass times the factor that Feynman's whole solution gives for the ellipsoid that best fits its band.", "The remaining notes are on the crystal's structure and ground state.", "Learned potentials relaxed some other structures of this formula and put them higher, and DFT didn't calculate them, so one may still be lower."]}, "run_times": {"this_property": ["r²SCAN DFPT Γ-point phonons, permittivity and Born charges with their ground state (24 atoms, 24 k-points, further k-points of its own for the field's response): 62 s on 16 vCPUs (Intel Xeon).", "r²SCAN single point with band energies, 2 runs (24 atoms, 24 k-points, bands at 105 k-points): 11 to 14 s each on 16 vCPUs (AMD EPYC).", "Together these used 23 vCPU-minutes."]}}